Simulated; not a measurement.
{"material": "amorphous SiO₂/largely crystalline HfO₂ with an oxide layer of 75% Ta and 25% V", "family": "dipole layers between amorphous silica and largely crystalline hafnia", "design": {"dopant": "Ta", "codopant": "V", "share": 25}, "added_cations_1e14_per_cm2": {"Ta": 5.44, "V": 1.81}, "method": "Learned potentials made this structure. NEP89 quenched the two films, and PET-MAD relaxed them, and then, with every mass set to 25 u, melted the middle of the stack at 5000 K, held it at 3200 K for 4.5 ps, cooled it to 1400 K in 9 ps and then to 100 K, and relaxed it. r²SCAN in our DFT code at 500 eV (PAW, Γ point, dipole correction) then relaxed it for up to 12 steps, towards 0.12 eV/Å. Atoms tagged 0 stayed where the potentials put them, and those tagged 2 moved as one body. The undoped stacks' and crystalline oxides' values were calculated beforehand in our DFT code, with the same PAW files. A threshold shift is the vacuum step of a blank, which is the same stack with a layer of HfO₂, less this stack's.", "check_against_measurements": {"summary": "This method missed its check against measured shifts twice. At first, against the stack with no layer, only three of La, Al, Y, Mg and Sc had the right sign, where four were asked. The blank was brought in after that, and Ti, Ta, Sr and three lanthanides were tried, the last with Y standing in for them in the melt. Differences between layers were then 0.32 V off (root mean square), where 0.25 was allowed and predicting no change gives 0.44. Against the blank, ten of the 11 shifts were too negative, and two of the three measured as positive weren't reproduced. The most negative shift was about twice the largest reported for it, and for the four new elements with negative measured shifts, differences were no better than predicting none. So the check supports a large change's direction, and not its size. Most measured doses are unknown, and two values are inferred from abstracts. The other elements, and the gap, thickness and energy, are unchecked.", "properties": {"threshold shift": {"bar": "missed, with differences between layers 0.32 V off, where 0.25 was allowed and predicting no change gives 0.44, and two of three measured positive shifts not reproduced", "least_change_taken_as_resolved": "0.75 V"}}}, "limits": "There is no silicon channel, gate metal or fixed charge, and the layer was put at the interface by hand. The potentials have no explicit long-range electrostatics. PET-MAD's energies favour large dipoles more than r²SCAN's do, so it probably exaggerates differences between layers. The slab's free faces can set its gap. The melt's height is fixed by an assumed volume for each oxide, which the added thickness mostly repeats.", "zero_of_the_shifts": "The blank only adds HfO₂ to HfO₂, which should shift nothing, yet its vacuum step lies 0.26 ± 0.05 V from that of the stack with no layer, for an unknown cause. So the zero of these shifts is unsure by about that much, and those from the blank were mostly more negative than the measured ones. This layer's mean shift is negative from the blank and positive from the stack with no layer, so the calculation doesn't show which way it moves a threshold.", "cells": 126, "threshold_shift_V": {"mean": -0.199, "standard_error": 0.051}, "added_thickness_angstrom": {"mean": 3.387, "standard_error": 0.026}, "slab_gap_r2SCAN_plus_HSE06_opening_eV": {"mean": 3.594, "standard_error": 0.055}, "energy_per_cation_from_crystalline_oxide_eV": {"mean": 0.07, "standard_error": 0.031}, "single_cells_shifts_V": [-0.09, -0.22, -0.51, -0.27, 0.63, 0.04, 0.35, -0.93, -0.74, -0.04, -0.68, -0.25, -0.49, 1.12, 0.06, -1.01, -0.4, 0.28, 0.13, -0.22, -1.69, -0.44, 0.31, -0.32, 0.36, -0.34, -0.2, -0.73, 0.02, -0.62, -0.85, -0.52, 0.22, -0.13, -0.84, -0.66, 0.37, -0.52, -0.73, 0.27, -0.04, 0.41, 0.29, 1.05, -0.01, -0.75, 0.19, 0.74, -0.89, 0.13, -0.01, -0.07, -1.38, -0.37, 0.09, -0.59, -0.19, -0.55, 0.05, -1.01, -0.97, 0.52, -0.12, 0.4, -0.15, -0.4, -0.42, -0.43, 0.11, -0.42, -0.28, -1.09, -0.66, -0.99, -0.29, -0.59, -1.17, -1.03, -0.44, 0.5, -0.6, 0.86, 0.45, -0.41, -0.01, 1.49, -0.55, -0.61, 0.4, -0.3, 0.07, -0.03, -0.21, -0.94, 0.4, -0.27, -0.18, 0.14, -0.13, -0.19, -0.0, -0.11, 0.24, -0.05, -1.14, 0.89, 0.48, -0.3, -0.06, -0.35, -1.02, -0.11, -0.02, -1.34, -0.36, 0.3, -1.25, 0.09, 0.73, 1.05, 1.21, -0.85, -1.04, -0.21, -0.05, -0.05], "report": "Means over 126 cells, each ± its standard error. Learned potentials melted, quenched and relaxed them, and r²SCAN relaxed their middles further.\nLeft out: 2 because the gap was under 0.2 eV.\nThreshold shift from the blank: −0.20 ± 0.05 V. Single cells scatter by 0.58 V, with quartiles of −0.58, −0.19 and +0.12 V.\nThat is a dipole of −0.07 ± 0.02 D for each added cation, counted positive where the hafnia's side is positive.\nFrom the stack with no layer, the shift would be +0.06 ± 0.07 V. The check against measurements didn't settle which zero is better. Of its oxygens, 22% also bind Si and 55% Hf. Its depths have a standard deviation of 1.8 Å.\nV: effective coordination number 3.8, with V–O bonds of 1.72 Å. Of its oxygens, 17% also bind Si and 44% Hf. Its depths have a standard deviation of 1.8 Å.\nAgainst the stack with no layer, Si–O–Si bridges change by −0.1 ± 0.2 a cell, and oxygens on just one Si by +0.3 ± 0.4. Against the blank, whose HfO₂ itself opens about two bridges, they change by +1.9 ± 0.2 and −3.8 ± 0.3.\nThickness added to the stack with no layer: +3.39 ± 0.03 Å. The melt was held 3.24 Å taller, by an assumed 44.7 Å³ for each added cation with its oxygen, so this thickness mostly repeats an input.\nGap of the whole slab: 3.59 ± 0.05 eV, against 5.09 in the blank. It is r²SCAN's mean of 2.39 eV, plus the 1.20 eV that HSE06 adds in 4 of the cells.\nIn r²SCAN the highest filled state lies 95% on O, with 38% in the two unmelted outer layers. In r²SCAN the lowest empty state lies 68% on V, 26% on O, with 0% in the two unmelted outer layers. A state's shares are as our DFT code divides it among the atoms, and another division would give other shares.\nEnergy to take in a cation from Ta₂O₅ (space group 15, relaxed in r²SCAN in VASP) and V₂O₅ (space group 59, relaxed in r²SCAN in VASP): +0.07 ± 0.03 eV. It includes what the fast quench leaves in the glass.\nr²SCAN's root mean square force on the melted atoms was 0.17 eV/Å before it relaxed them. The largest force left in a cell has a median of 0.10 eV/Å, and is at most 1.68.", "run_times": ["melt and quench of 2 cells with the learned potential PET-MAD, 64 runs (172 atoms): 2,149 to 5,078 s each on 4 vCPUs (AMD EPYC, Intel Xeon).", "r²SCAN relaxation in our DFT code, 128 runs (172 atoms): 144 to 738 s each on 16 vCPUs (AMD EPYC, Intel Xeon).", "HSE06 single point in our DFT code, 4 runs (172 atoms): 580 to 1,245 s each on 16 vCPUs (AMD EPYC, Intel Xeon)."]}